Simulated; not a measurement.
{"formula": "LaC6N9", "space_group": "Cmcm", "property": "pair of antisites", "of": {"defect": "C and N on each other's sites", "charge": 0}, "method": {"name": "r²SCAN supercell, relaxed in a fixed cell", "program": "dft", "known_error": "It wasn't checked against measurement; in our tests larger cells changed it by up to 0.52 eV, and may change it by more where the two atoms aren't neighbours or leave their sites."}, "notes": ["Two nearby atoms of unlike elements, from among C and N, were exchanged in a supercell of 96 atoms that repeats every 10.4 Å, and all atoms were relaxed in the fixed cell.", "Only the neutral defect was calculated, though in a crystal with a gap a charged one may cost less.", "An element's sites are numbered in the order in which the structure lists them.", "The remaining notes are on the crystal's structure and ground state.", "The gap in r²SCAN is typically 20 to 30% too narrow, by our tests."], "values": {"energy_to_exchange_two_nearby_atoms_eV": 1.85}, "structure": {"cell": {"a": 7.965, "b": 11.714, "c": 10.372}, "sites": [["La", "4c", 0, 0.2131, 0.25], ["C", "8g", 0.1408, 0.9137, 0.25], ["C", "16h", 0.1418, 0.3556, 0.5497], ["N", "4c", 0, 0.9696, 0.25], ["N", "8f", 0, 0.3412, 0.0098], ["N", "8g", 0.2284, 0.3692, 0.25], ["N", "16h", 0.225, 0.1349, 0.0949]], "relaxed_in": "r²SCAN", "starting_structure": "a calculated one from the Materials Project"}, "ground_state": {"method": "r²SCAN", "program": "dft", "energy_above_hull_meV_per_atom": 279, "magnetic_order": "none"}, "notes_on_the_results": {"notes": ["The cheapest pair that stays exchanged is C2–N2 (1.30 Å), whose exchange takes 1.85 eV.", "The mean distance to the atoms that were nearest to each site goes from 1.23 to 1.20 Å with N on C2's site (1 C and 1 N) and from 1.30 to 1.31 Å with C on N2's site (1 N and 1 C).", "The crystal's gap in r²SCAN is 4.11 eV, and the swap leaves 2.0 electrons in it, about 0.5 eV above the valence band. Its empty levels lie down to about 0.3 eV under the conduction band.", "A learned potential (PET-OMat) finds the crystal itself ready to distort, which may be its own error, so DFT started from the undistorted crystal. Other minima weren't looked for, and one may be lower. Also relaxed: C1–N1 (1.30 Å), 0.09 eV higher; C1–N3 (1.17 Å), 0.42 eV higher; C2–N4 (1.17 Å), 0.42 eV higher; C1–N4 (3.12 Å), 2.05 eV higher; C1–N2 (4.18 Å), 2.10 eV higher; C1–N2 (3.89 Å), 2.12 eV higher; C2–N1 (4.08 Å), 2.34 eV higher; C2–N1 (4.48 Å), 2.44 eV higher; C2–N1 (4.43 Å), 2.48 eV higher; C2–N3 (3.51 Å), 3.98 eV higher; C2–N3 (3.90 Å), 4.02 eV higher. C2–N3 (3.19 Å) doesn't count, since on relaxing one of the two atoms goes back to its own site. The relaxation kept any symmetry that the pair has, which may be all that stops its atoms from going back."]}, "run_times": {"this_property": ["The learned potential PET-OMat, relaxations of a supercell with an antisite pair, 2 runs (96 atoms): 2.0 min (12 defect positions) and 2.0 min (1 defect position) on 16 vCPUs.", "r²SCAN relaxation in a fixed cell, 15 runs (96 atoms, 6 k-points): from 31 s (6 steps) to 2.0 min (27 steps) on 16 vCPUs (AMD EPYC), summing to 16 min.", "r²SCAN single point, 29 runs (96 atoms): from 25 s to 68 s (both of those: 6 k-points, spin-polarised) on 16 vCPUs, summing to 17 min.", "r²SCAN single point, 2 runs (32 atoms): 11 s (18 k-points) and 18 s (48 k-points) on 4 vCPUs (AMD EPYC).", "Together these used 10 vCPU-hours.", "Its runs, timed or not, include those on the perfect crystal."]}}